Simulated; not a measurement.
{"formula": "C4H14Br4N2Pd", "space_group": "P2_1/c", "property": "band gap", "method": {"name": "HSE06, without phonons or spin–orbit coupling, but for the values that name the coupling", "program": "dft", "known_error": "In our tests on nine compounds of Pd, Pt or Ir without moments, none an oxide, fluoride or chloride, HSE06 missed the measured gap by 0.3 eV on average, either way."}, "notes": ["HSE06's band edges were sought on its k-mesh, at points where the ground state's bands lie at or near their edges, and where its own levels pointed to a narrower gap. So a place that symmetry doesn't fix is usually taken from those bands, and is only rough.", "Coordinates of k are in the reciprocal axes of the conventional cell."], "values": {"band_gap_eV": 2.31, "gap_type": "indirect", "valence_top_at": "near k = (0.54, 0.01, −0.37)", "conduction_bottom_at": "zone-boundary point k = (0, 0, 0.5)", "least_direct_gap_eV": 2.34, "least_direct_gap_at": "near k = (0.01, 0.11, 0.34)", "band_gap_with_spin_orbit_eV": 2.29}, "structure": {"cell": {"a": 9.259, "b": 7.794, "c": 7.978, "beta": 103.17}, "sites": [["N", "4e", 0.2256, 0.0376, 0.5608], ["H", "4e", 0.1557, 0.0473, 0.6439], ["H", "4e", 0.1685, 0.5236, 0.9507], ["H", "4e", 0.2474, 0.1626, 0.5305], ["H", "4e", 0.3243, 0.6832, 0.1799], ["H", "4e", 0.4038, 0.6442, 0.9018], ["H", "4e", 0.4162, 0.4902, 0.2583], ["H", "4e", 0.4499, 0.1745, 0.417], ["Pd", "2a", 0, 0, 0], ["C", "4e", 0.3625, 0.56, 0.1424], ["C", "4e", 0.4647, 0.5833, 0.0208], ["Br", "4e", 0.0311, 0.7155, 0.7338], ["Br", "4e", 0.2728, 0.0373, 0.0553]], "relaxed_in": "r²SCAN+rVV10", "starting_structure": "a measured one from the Crystallography Open Database"}, "ground_state": {"method": "r²SCAN+rVV10", "program": "dft", "energy_above_hull_meV_per_atom": 40, "band_gap_eV": 1.28, "magnetic_order": "none"}, "notes_on_the_results": {"notes": ["The gap with spin–orbit coupling is HSE06's, less the 0.02 eV that the coupling takes from the gap in r²SCAN on this structure."]}, "run_times": {"this_property": ["HSE06 single point with band energies (50 atoms, 30 k-points, bands at 8 k-points): 1.8 min on 32 vCPUs (Intel Xeon).", "r²SCAN single point, 2 runs (50 atoms): 6 s (3×3×3 k-mesh) and 30 s (72 k-points) on 16 vCPUs (Intel Xeon).", "r²SCAN single point with band energies, 5 runs (50 atoms, 3×3×3 k-mesh): from 8 s (bands at 15 k-points) to 18 s (bands at 55 k-points) on 16 vCPUs (AMD EPYC), summing to 73 s.", "r²SCAN+SOC single point with band energies (50 atoms, 3×3×3 k-mesh, with a search for the band edges over many further k-points): 26 s on 16 vCPUs (AMD EPYC).", "Together these used 95 vCPU-minutes.", "Of these, the runs added for a study of the band edges with spin–orbit coupling (methods run: r²SCAN, r²SCAN+SOC) used 36 vCPU-minutes.", "A calculation may also rest on runs that weren't added for it."]}}